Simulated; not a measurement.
{"formula": "Cs3NdSm2Te6", "space_group": "C2/m", "property": "effective masses", "method": {"name": "r²SCAN+rVV10 without spin–orbit coupling or phonons, as the bare bands' conductivity masses, averaged over each edge's carriers at 300 K", "program": "Our DFT code and BoltzTraP2 26.3.1", "known_error": "We have no test with 4f electrons in the core, and in our tests against HSE06 with spin–orbit coupling, r²SCAN's mean masses were 8% off for the electrons of 12 semiconductors and 13% off for the holes of nine, which were mostly too light."}, "notes": ["A carrier's mass is the harmonic mean over directions.", "The distance to the next band is the least at one k-point, among the states within 0.1 eV of the edge.", "Spin–orbit coupling on its heavy atoms can change the masses markedly.", "Real 4f levels, which are left out, can lie within the gap, and then take the place of a band edge.", "Spin–orbit coupling splits a degenerate valence top, and can make the holes' density-of-states mass lighter.", "Coordinates of k are in the reciprocal axes of the conventional cell.", "The remaining notes are on the crystal's structure and ground state.", "Nd and Sm are calculated as trivalent, with their 4f electrons held in the core, so those moments and levels are left out. Their PAW files are pslibrary's, regenerated with an added f projector that was set by agreement with VASP.", "Sm's empty 4f level may really lie below the conduction band, and narrow the gap.", "The gap in r²SCAN+rVV10 is typically 20 to 30% too narrow, by our tests.", "With spin–orbit coupling a gap in r²SCAN+rVV10 is usually too narrow, so it needn't be nearer the real one than the gap without.", "The ground state's values with spin–orbit coupling are our DFT code's without it, plus the changes that VASP finds in r²SCAN, since our DFT code can't add it with our PAW files that hold 4f electrons in the core."], "caution": "The crystal's structure or ground state is in some doubt; see the notes after the results.", "values": {"electron_mass_mₑ": 0.47, "electron_masses_by_direction_mₑ": {"along b": 0.41, "along a": 0.41, "normal to the ab plane": 0.63}, "electron_density_of_states_mass_mₑ": 1.2, "effective_density_of_conduction_states_at_300_K_per_cm3": 3.3e+19, "conduction_bottom_at": "zone-boundary point k = (0, 1, 0)", "distance_to_the_next_conduction_band_eV": 0.27, "hole_mass_mₑ": 0.54, "hole_masses_by_direction_mₑ": {"along b": 0.39, "along a": 0.39, "normal to the ab plane": 2.5}, "hole_density_of_states_mass_mₑ": 1.1, "effective_density_of_valence_states_at_300_K_per_cm3": 2.9e+19, "valence_top_at": "Γ", "distance_to_the_next_valence_band_eV": 0.0}, "structure": {"cell": {"a": 7.946, "b": 13.763, "c": 9.262, "beta": 106.62}, "sites": [["Cs", "2a", 0, 0, 0], ["Cs", "4g", 0, 0.3344, 0], ["Nd", "2d", 0, 0.5, 0.5], ["Sm", "4h", 0, 0.1668, 0.5], ["Te", "4i", 0.2287, 0, 0.6953], ["Te", "8j", 0.2335, 0.3318, 0.6958]], "relaxed_in": "r²SCAN+rVV10", "starting_structure": "a calculated one from the Alexandria database"}, "ground_state": {"method": "r²SCAN+rVV10", "program": "our DFT code", "energy_above_hull_meV_per_atom": 0, "magnetic_order_without_4f_moments": "none"}, "notes_on_the_results": {"notes": ["Two bands meet at the valence top, to within 5 meV.", "The remaining notes are on the crystal's structure and ground state.", "The ground state's band edges weren't searched for again with spin–orbit coupling, so its gap with that may be too wide."]}, "run_times": {"this_property": ["Our DFT code, r²SCAN+rVV10 single point with band energies, 6 runs (12 atoms, 3×3×3 k-mesh): from 13 s (bands at 261 k-points) to 58 s (bands at 320 k-points) on 16 vCPUs, summing to 2.6 min.", "BoltzTraP2, band interpolation and Boltzmann transport (12 atoms, 6 bands, 776 irreducible k-points): 15 s on 4 vCPUs (AMD EPYC).", "Together these used 43 vCPU-minutes."]}}